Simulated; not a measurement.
{"formula": "Cs4As2O5", "space_group": "Cm", "property": "effective masses", "method": {"name": "r²SCAN+rVV10 without spin–orbit coupling or phonons, as the bare bands' conductivity masses, averaged over each edge's carriers at 300 K", "program": "The DFT code and BoltzTraP2 26.3.1", "known_error": "In our tests against HSE06 with spin–orbit coupling, r²SCAN's mean masses were 8% off for the electrons of 12 semiconductors and 13% off for the holes of nine, which were mostly too light."}, "notes": ["A carrier's mass is the harmonic mean over directions.", "The distance to the next band is the least at one k-point, among the states within 0.1 eV of the edge.", "The remaining notes are on the crystal's structure and ground state.", "The gap in r²SCAN+rVV10 is typically 20 to 30% too narrow, by our tests."], "structure": {"cell": {"a": 10.328, "b": 6.735, "c": 7.855, "beta": 100.49}, "sites": [["Cs", "2a", 0, 0, 0], ["Cs", "2a", 0.0038, 0, 0.5076], ["Cs", "2a", 0.33, 0, 0.3359], ["Cs", "2a", 0.6654, 0, 0.6632], ["As", "2a", 0.3665, 0, 0.8376], ["As", "2a", 0.6473, 0, 0.1855], ["O", "2a", 0.5376, 0, 0.9723], ["O", "4b", 0.092, 0.2979, 0.2885], ["O", "4b", 0.3847, 0.2008, 0.707]], "relaxed_in": "r²SCAN+rVV10", "starting_structure": "a calculated one from the Alexandria database"}, "values": {"electron_mass_mₑ": 0.79, "electron_masses_by_direction_mₑ": {"at 5° from [101]": 0.4, "along b": 1.5, "at 11° from [10−1]": 1.6}, "electron_density_of_states_mass_mₑ": 0.95, "effective_density_of_conduction_states_at_300_K_per_cm3": 2.3e+19, "conduction_bottom_at": "Γ", "distance_to_the_next_conduction_band_eV": 0.43, "hole_mass_mₑ": 2.9, "hole_masses_by_direction_mₑ": {"at 6° from a": 1.9, "along b": 3.6, "at 6° from the normal to the ab plane": 4.3}, "hole_density_of_states_mass_mₑ": 2.8, "effective_density_of_valence_states_at_300_K_per_cm3": 1.2e+20, "valence_top_at": "Γ", "distance_to_the_next_valence_band_eV": 0.67}, "ground_state": {"method": "r²SCAN+rVV10", "program": "dft", "energy_above_hull_meV_per_atom": 46, "magnetic_order": "none"}, "run_times": {"this_property": ["r²SCAN+rVV10 single point with band energies, 5 runs (11 atoms, 36 k-points): from 9 s (bands at 57 k-points) to 23 s (bands at 320 k-points) on 16 vCPUs, summing to 85 s.", "BoltzTraP2, band interpolation and Boltzmann transport (11 atoms, 3 bands, 575 irreducible k-points): 6 s on 4 vCPUs (AMD EPYC).", "Together these used 23 vCPU-minutes."]}}